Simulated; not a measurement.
{"formula": "CaAuP", "space_group": "P6_3/mmc", "property": "band gap", "method": {"name": "HSE06, without phonons or spin–orbit coupling, but for the values that name the coupling", "program": "dft", "known_error": "In our tests HSE06 closed several narrow gaps, of up to 0.3 eV, and an optical one of 0.75 eV. A zero can also be false where the real crystal has a lower symmetry."}, "structure": {"cell": {"a": 4.263, "c": 7.93}, "sites": [["Ca", "2a", 0, 0, 0], ["Au", "2c", "1/3", "2/3", 0.25], ["P", "2d", "1/3", "2/3", 0.75]], "relaxed_in": "r²SCAN", "starting_structure": "a measured one from the Crystallography Open Database"}, "values": {"band_gap_eV": 0.0, "band_gap_with_spin_orbit_eV": 0.0}, "ground_state": {"method": "r²SCAN", "program": "dft", "energy_above_hull_meV_per_atom": 0, "band_gap_eV": 0.0, "band_gap_with_spin_orbit_eV": 0.0, "magnetic_order": "none"}, "notes_on_the_results": {"notes": ["The bands touch, cross or nearly do, so any gap is under 0.05 eV.", "The band edges aren't followed once the gap has closed, so how far the bands overlap or have crossed is unknown.", "When HSE06 is made self-consistent with spin–orbit coupling, any gap is still under 0.05 eV."]}, "run_times": {"this_property": ["HSE06 single point with band energies (6 atoms, 196 k-points, bands at 5 k-points): 39 s on 16 vCPUs (Intel Xeon).", "HSE06+SOC single point with band energies (6 atoms, 196 k-points, bands at 2 k-points): 1.9 min on 16 vCPUs (AMD EPYC).", "Together these used 41 vCPU-minutes."]}}